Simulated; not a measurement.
{"property": "binding energies and charge levels of a defect pair", "host": "bixbyite In₂O₃", "formula": "In2O3", "space_group": "Ia-3", "defect": "Zr on a site of In next to Zr on a site of In", "symbol": "Zr_In–Zr_In", "method": "The defects' values and the gaps are calculated by DFT, and not measured. The main ones are the hybrid HSE06's, with PBE0's and r²SCAN's beside them where those were obtained. The program is the DFT code, a plane-wave PAW code, at 420 eV, with one mean-value k-point in each supercell. In every functional the cell is held at r²SCAN's lattice, and the host's sites and the distances between them are r²SCAN's. At each charge r²SCAN relaxed many starts in the small cell (sites, bonds made or broken, spins and random moves), and the best of those in the main cell. HSE06 then relaxed the best few at the charges that might be stable, with further starts where a carrier might settle on one atom. PBE0, whose gap is wider, relaxed HSE06's lowest states again. Charged cells have Kumagai and Oba's correction (Phys. Rev. B 89, 195205), by our own code, with the static permittivity. Band edges are the perfect crystal's in the same functional, a hybrid's from a coarse mesh plus r²SCAN's change to a fine one, and they aren't shifted to the measured gap. As a check of the size, r²SCAN's lowest structures were relaxed again in the large cell. There is no spin–orbit coupling, dispersion term or vibrational energy. Each run's spin is collinear and fixed. Open shells with no net spin were tried only on dangling bonds in a covalent crystal, or where some moments had turned over by themselves. Holes on separate anions were mostly tried only with parallel spins, so their net spin is undecided.", "known_error": "Against 60 measured levels of pairs, most of them in Si and none a deep one in an oxide, this method's HSE06 missed by 0.09 eV on average and by at most 0.42, so close levels or spins may be in the wrong order, and 14 of the 60 came out metastable or at or beyond a band's edge. Against 18 measured binding energies HSE06 missed by 0.21 eV on average and by at most 0.74, nearly always binding too strongly. Other functionals' values weren't checked against measurements. Levels in wide-gap oxides and nitrides are probably less sure, since they move with the share of exact exchange. The large cell moved about 95% of r²SCAN's levels and bindings by 0.09 eV or less, though it tends to move a layered host's further. Searching 61 defects again, with three times the random moves, found a lower state in HSE06 for 5 of them, by 0.2 to 0.5 eV, and at 7 of 183 stable charges.", "definitions": "The two parts are nearest neighbours of their kinds of site, and an interstitial lies beside its partner or on an atom beside it. A binding energy is the separate parts' energy less the pair's, so it's positive where they attract. At a fixed charge the parts share it in the cheapest way that their counted states allow, which may leave a hole (h⁺) or an electron (e⁻) to the crystal. At a given Fermi level each has its own stable charge, and electrons come and go at that level. A neutral defect is the lowest of its neutral state and its charged ones with their carriers given to the crystal, at the band's edge or self-trapped. Each charge has the lowest sites, shape and spin that were found for it, so a level may join states on unlike sites. Levels are thermodynamic. Stable charges, structures and unlabelled values are HSE06's. A level at or just beyond an edge is of a localised state, and may lie inside the real gap, above all where HSE06's is too narrow. Another functional's values are for the same charges, from its own valence band, and may lie outside its own gap. They're left out where no such state was obtained in it, or its lowest isn't counted. A state isn't counted if a carrier has over 30% of its weight spread on the far half of the atoms, so shallow, hydrogen-like levels are missing, and such a donor or acceptor shows as charged across the gap. Nor is one in which the host breaks down at an extreme charge, by joining its anions with more holes than the parts bring or by further atoms leaving their sites, though most that have a milder charge's shape do count, as do most pairs with v_O at +2. Such states weren't searched in full. A state's energy is its cell's less the perfect cell's, with its electrons exchanged at the valence band's top and no reservoir for its atoms. Its nearest atoms are in Å from its middle. An atom's moment is the spin in its share of the cell, which can be a neighbour's dangling bond's. A small v is a vacancy.", "band_gap_eV": {"HSE06": 2.6, "PBE0": 3.3, "r2SCAN": 1.66}, "binding_energies": {"at_fixed_charge": [{"reaction": "Zr_In(+1) + Zr_In(+1) → Zr_In–Zr_In(+2)", "binding_eV": {"HSE06": -0.27, "PBE0": -0.27, "r2SCAN": -0.27, "r2SCAN_in_the_large_cell": -0.27}}], "by_fermi_level_in_HSE06": [{"fermi_level": "the host's own trapped hole's", "reaction": "Zr_In(+1) + Zr_In(+1) → Zr_In–Zr_In(+2)", "binding_eV": {"HSE06": -0.27}}, {"fermi_level": "mid-gap", "reaction": "Zr_In(+1) + Zr_In(+1) → Zr_In–Zr_In(+2)", "binding_eV": {"HSE06": -0.27}}, {"fermi_level": "the conduction band's bottom", "reaction": "Zr_In(+1) + Zr_In(+1) → Zr_In–Zr_In(+2)", "binding_eV": {"HSE06": -0.27}}], "between_neutral_defects_in_HSE06": {"binding_eV": {"HSE06": -0.27}, "with_their_carriers_in_the_crystal": ["Zr_In–Zr_In(+2)", "Zr_In(+1)"]}, "further_apart_in_r2SCAN": {"charge": 2, "about": "Some pairings beyond nearest neighbours, on the nearest pair's kinds of site, each relaxed once at its spin, with no search. A negative energy means that it's bound more strongly.", "pairings": [{"sites_apart_Å": 5.08, "energy_above_the_nearest_pair_eV": {"r2SCAN": 0.0}}, {"sites_apart_Å": 5.13, "energy_above_the_nearest_pair_eV": {"r2SCAN": 0.0}}, {"sites_apart_Å": 5.13, "energy_above_the_nearest_pair_eV": {"r2SCAN": 0.01}}]}}, "stable_charges_in_HSE06": [2], "charge_transition_levels": [], "parts_alone": {"Zr_In": {"stable_charges_in_HSE06": [1], "charge_transition_levels": []}}, "states": [{"method": "HSE06", "charge": 2, "stable_for_fermi_levels_eV": [0.0, 2.6], "net_spin_μB": 0, "structure": "One Zr lies on a 6-fold site of In, with 6 O at 2.05 to 2.22 Å. One Zr lies on a 6-fold site of In, with 6 O at 2.04 to 2.23 Å. Those two atoms are 3.40 Å apart.", "energy_eV": {"HSE06": 2815.511}, "of_which_Kumagai_Oba_correction_eV": 0.66, "nearest_atoms": ["Zr 1.10 -1.28 -0.17", "Zr -1.10 1.28 0.17", "O -2.00 2.32 -1.33", "O 2.60 -2.19 0.90", "O 2.58 -0.35 -1.26", "O 0.19 2.74 0.90", "O 0.39 -2.54 -1.67", "O -0.14 0.17 -1.31", "O -2.35 -0.25 0.89", "O 0.37 0.04 1.30", "O -2.50 2.43 1.37", "O -0.10 -2.67 1.01"], "next_state_found": {"method": "HSE06", "higher_by_eV": {"HSE06": 0.04}, "net_spin_μB": 0, "structure": "One Zr lies on a 6-fold site of In, with 6 O at 2.06 to 2.18 Å. One Zr lies on a 6-fold site of In, with 6 O at 2.06 to 2.18 Å. Those two atoms are 3.87 Å apart."}}], "search": {"charges_tried": [0, 1, 2], "r2SCAN_relaxations_in_the_small_cell": 159, "r2SCAN_relaxations_in_the_main_cell": 7, "HSE06_relaxations": 3}, "host_crystal": {"lattice": "relaxed in r²SCAN", "primitive_cell_Å": ["5.0785 5.0785 5.0785", "5.0785 -5.0785 -5.0785", "-5.0785 5.0785 -5.0785"], "atoms_Å": ["In 0.0000 0.0000 0.0000", "In 0.0000 5.0785 0.0000", "In 0.0000 0.0000 -5.0785", "In 5.0785 0.0000 0.0000", "In -2.1945 5.0785 -2.5393", "In 7.2731 0.0000 -2.5393", "In 2.1945 0.0000 -2.5393", "In 2.8840 5.0785 -2.5393", "In 2.5393 2.8840 0.0000", "In 2.5393 2.1945 -5.0785", "In 7.6178 2.1945 0.0000", "In -2.5393 2.8840 -5.0785", "In 0.0000 2.5393 -7.2731", "In 5.0785 2.5393 2.1945", "In 5.0785 2.5393 -2.8840", "In 0.0000 2.5393 -2.1945", "O 0.9685 1.4232 -3.7361", "O 4.1100 3.6553 -1.3424", "O -0.9685 3.6553 -3.7361", "O 6.0471 1.4232 -1.3424", "O 0.9685 8.7339 -1.3424", "O 4.1100 -3.6553 -3.7361", "O -0.9685 6.5017 -1.3424", "O 6.0471 -1.4232 -3.7361", "O 1.3424 6.0471 -3.6553", "O 3.7361 -0.9685 -1.4232", "O 1.3424 4.1100 -1.4232", "O 3.7361 0.9685 -3.6553", "O 3.7361 6.0471 3.6553", "O 1.3424 -0.9685 -8.7339", "O 3.7361 4.1100 1.4232", "O 1.3424 0.9685 -6.5017", "O 1.4232 6.4210 0.9685", "O 3.6553 -1.3424 -6.0471", "O 3.6553 6.4210 -0.9685", "O 1.4232 -1.3424 -4.1100", "O 3.6553 3.7361 -4.1100", "O 1.4232 1.3424 -0.9685", "O 1.4232 3.7361 -6.0471", "O 3.6553 1.3424 0.9685"], "static_permittivity_in_r2SCAN_xx_yy_zz": [10.5, 10.5, 10.5], "supercells": {"small": {"atoms": 80, "nearest_image_Å": 10.2}, "main": {"atoms": 160, "nearest_image_Å": 14.4, "matrix": [[-1, 1, 0], [-1, -1, -2], [-1, -2, -1]], "k_point": [-0.02, 0.52, -0.25]}, "large": {"atoms": 320, "nearest_image_Å": 17.6}}}, "notes_on_the_results": {"notes_with_values_in_HSE06_unless_they_name_another_method": ["In HSE06 the host traps a hole by itself, 0.11 eV from the band's edge, so a further one that a defect holds no more than 0.05 eV deeper isn't counted."]}, "run_times": ["search of many r²SCAN relaxations, four at a time, in the small cell, 5 runs (80 atoms): 534 to 1,326 s each on 16 vCPUs (AMD EPYC).", "r²SCAN relaxation, in the main cell, 12 runs: 64 to 105 s each on 8 vCPUs (AMD EPYC, Intel Xeon).", "HSE06 band edges, in the primitive cell (40 atoms): 15 s on 32 vCPUs (AMD EPYC).", "r²SCAN band edges, in the primitive cell, 2 runs (40 atoms): 7 to 12 s each on 32 vCPUs (AMD EPYC).", "HSE06 relaxation, in the main cell, 4 runs: 6 to 7 s each on one H100.", "r²SCAN relaxation, in the large cell: 54 s on 32 vCPUs (AMD EPYC).", "r²SCAN relaxation, in the large cell: 6 s on one H100.", "PBE0 relaxation, in the main cell, 2 runs: 6 to 7 s each on one H100.", "PBE0 band edges, in the primitive cell (40 atoms): 12 s on 32 vCPUs (AMD EPYC)."]}